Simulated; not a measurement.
{"formula": "Ag3SnSe2S2", "space_group": "C2", "property": "surface energy and work function", "of": {"face": "(2 0 -1)", "terminations": ["half a plane of Ag, with S at 0.72 Å beneath it as cut", "half a plane of Ag, with S at 0.72 Å beneath it as cut"]}, "method": {"name": "r²SCAN+rVV10 on a slab", "program": "dft", "known_error": "In our r²SCAN tests, work functions were 0.2 eV too low on average and up to 0.7 (37 faces of 16 crystals), and five elements' mean surface energies within 21% of measurement; compounds' are untested."}, "notes": ["The surface stress is rough: in our test on one face of a metal, it went from 0.8 to 1.9 N/m with the mesh and the thickness.", "The cut leaves half of one plane on each side, and a face that ends in a whole plane can have very different values.", "The cut breaks 7.9 Ag–S (2.48 to 2.50 Å) and 2.6 Ag–Se (2.61 Å) bonds per nm², for the two new faces together.", "The slab's two sides end in the same planes, but their atoms may lie differently, so its energy and stress are their means, and any pair of numbers has one for each.", "The slab is bare and stoichiometric. A learned potential (PET-OMat) chose its cut and starting positions, from which r²SCAN+rVV10 relaxed it, with its middle held. A reconstruction may have been missed, and no other thickness was tried.", "The values leave out spin–orbit coupling."], "caution": "Some of these results are doubtful; see the notes after them.", "values": {"mean_surface_energy_J_per_m2": 0.47, "work_function_eV": [5.88, 5.88], "mean_tensile_surface_stress_averaged_over_directions_N_per_m": 0.0, "outer_atoms_move_out_from_slab_middle_A": [{"Ag": -1.15}, {"Ag": -1.08}]}, "structure": {"cell": {"a": 13.087, "b": 5.824, "c": 5.854, "beta": 116.39}, "sites": [["Ag", "2a", 0, 0, 0], ["Ag", "4c", 0.2497, 0.0133, 0.7213], ["Sn", "2b", 0, 0.5169, 0.5], ["Se", "4c", 0.1281, 0.266, 0.8755], ["S", "4c", 0.1193, 0.7558, 0.3771]], "relaxed_in": "r²SCAN+rVV10", "starting_structure": "a calculated one from the Open Quantum Materials Database", "slab": {"atoms": 48, "thickness_A": 15.7, "surface_cell": {"a": 7.18, "b": 10.93, "gamma": 77.0}}}, "ground_state": {"method": "r²SCAN+rVV10", "program": "dft", "energy_above_hull_meV_per_atom": 63, "magnetic_order": "none"}, "notes_on_the_results": {"notes": ["Relaxing moves Ag atoms by up to 1.3 Å, so the values are of a face that has rearranged, and may no longer end as it was cut.", "Another cut of this face gives 0.47 J/m², as the mean of its two sides.", "Another cut of this face, which the learned potential puts about as low or lower, wasn't calculated to the end or failed a check."]}, "run_times": {"this_property": ["The learned potential PET-OMat, first guess at the structure, which DFT may not use (8 atoms): 11 s on 4 vCPUs (AMD EPYC).", "The learned potential PET-OMat, screening and relaxations of candidate slabs, 3 runs (at most 112 atoms): from 67 s (1 face) to 7.2 min (15 faces) on 16 vCPUs (AMD EPYC), summing to 10 min.", "r²SCAN+rVV10 relaxation in a fixed cell, 7 runs (cell with vacuum): from 73 s (24 atoms, 49 k-points, 6 steps) to 4.3 min (48 atoms, 24 k-points, 7 steps) on 16 vCPUs (AMD EPYC), summing to 18 min.", "r²SCAN+rVV10 single point, 14 runs: from 22 s (8 atoms, 1,040 k-points) to 3.2 min (48 atoms, 40 k-points, cell with vacuum) on 16 vCPUs, summing to 22 min.", "Together these used 13 vCPU-hours.", "These runs were for 7 cuts of its faces together."]}}